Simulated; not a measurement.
{"material": "Fm-3m YSb(100) on P6/mmm TiB₂(10-12)", "family": "joints between two conductors", "design": {"substrate": "TiB2", "film": "YSb", "fit": 1}, "method": "One abrupt interface between two stoichiometric slabs in vacuum, at 0 K, with the film strained to the substrate. Indices are on the axes of each space group's standard setting. Each crystal was relaxed beforehand in r²SCAN+rVV10 in VASP. The learned potential PET-MAD ranked its faces and endings, and with D3 chose the arrangement, and but for magnetic metals and some other magnets set the film's thinning and inner displacements and each slab's far face, which DFT holds as they are. r²SCAN+rVV10 in our DFT code (PAW, 480 eV, dipole correction) relaxed up to 6 Å on each side of the interface, and the same atoms of each slab alone, for up to three pairs of endings. The values are those of the pair with the highest work of separation less the cost of its two cuts, which is the potential's less what the bare slabs gain in DFT.", "check_against_measurements": {"summary": "The works were compared with published values for 30 pairs. The 6 pairs of solid elements, whose values rest on estimated surface energies, were 0.27 J/m² off (root mean square), but the 24 of a metal on a carbide, nitride or boride, mostly measured as liquid drops and then raised by 28% (the median by which the solid metals' calculated surface energies exceed their liquids' measured surface tensions), were 1.3 J/m² too high on average, and their differences hardly beat predicting none (1.15 against 1.26 J/m²). The work functions of 41 faces, nearly all of elements, were 0.31 eV off, and 0.11 eV too low on average. Works between other compounds, and the distance, are unchecked. About a fifth of the library was added after this comparison: most of its magnets, ordered alloys and semimetals, every crystal of over 24 atoms, and those with Pr, Nd or a noble gas.", "properties": {"work of separation": {"bar": "missed, with an error in a change of 1.18 J/m², against a bar of 0.45 and 1.44 for predicting no change", "least_change_taken_as_resolved": "1.45 J/m²"}, "contact potential": {"bar": "missed, with an error in a change of 0.41 eV, against a bar of 0.30 and 0.82 for predicting no change", "least_change_taken_as_resolved": "0.45 eV"}}}, "warnings": ["Nothing tests how far the two crystals would react in time, or whether this interface could be grown. Other faces, endings or oxygen contents can give very different values."], "caution": "Some of these results are doubtful; see the notes after them.", "substrate": {"formula": "TiB2", "space_group": "P6/mmm", "lattice_lengths_A": [3.026, 3.026, 3.219], "face": "(10-12)", "cells_in_the_ending": 1, "outer_planes_before_relaxing": "Ti, B at 0.5 Å, B at 0.9 Å, Ti at 1.4 Å", "on_the_relaxed_bare_face": "each element's outermost atom lies at a depth of 0.0 Å for Ti and 0.4 Å for B", "bare_work_function_eV": 3.45}, "film": {"formula": "YSb", "space_group": "Fm-3m", "lattice_lengths_A": [6.192, 6.192, 6.192], "face": "(100)", "cells_in_the_ending": 1, "outer_planes_before_relaxing": "YSb, YSb at 3.1 Å", "on_the_relaxed_bare_face": "each element's outermost atom lies at a depth of 0.0 Å for Sb and 0.2 Å for Y", "note": "The lattice lengths are the unstrained crystal's, and the bare levels the strained film's.", "bare_work_function_eV": 4.09}, "fit": "2 cells of YSb(100) on 2 of TiB₂(10-12), with [010] along [1-210], in 37.2 Å² and 64 atoms; the film is strained by −0.7% and −2.2% in the plane and +0.5% along its normal", "values": {"work_of_separation_J_per_m2": 2.42, "shortest_distance_across_A": 2.78, "contact_potential_eV": 0.65}, "standard_errors": {}, "definitions": {"work_of_separation_J_per_m2": "The energy to part the interface into two relaxed slabs, with the film still strained.", "shortest_distance_across_A": "The shortest distance between an atom of the substrate and one of the film.", "contact_potential_eV": "The film's work function less the substrate's, on the bare faces that join."}, "search": ["the learned potential PET-MAD, with D3's dispersion, relaxed 32 placings of 2 pairs of endings, and has a work of separation of 2.73 J/m² for this one", "TiB₂ ends, before relaxing and in one cell of its face, in Ti, B at 0.5 Å, B at 0.9 Å, Ti at 1.4 Å", "YSb ends, before relaxing and in one cell of its face, in YSb, YSb at 3.1 Å"], "other_endings": ["in the same DFT with TiB₂ ending in B, B at 0.5 Å, Ti at 0.9 Å, B at 1.4 Å, which ranks 0.65 J/m² behind: contact potential −1.05 eV and work of separation 1.76 J/m², with a bare work function of 5.14 eV for TiB₂ and Sb–B nearest across (its joined cell's furthest atom, of Y, moved 0.84 Å)"], "bonding": "shortest distance across 2.78 Å (Sb–Ti, the film's atom first); contacts within 1.17 times their covalent radii and 0.7 Å of both atoms' shortest: Sb–Ti 13.4 per nm² at 2.78–3.15 Å, Y–B 16.1 per nm² at 2.78–3.08 Å, Y–Ti 13.4 per nm² at 3.02–3.47 Å", "structure": {"cell_A": [[6.053, 0.0, 0.0], [0.0, 6.151, 0.0], [0.0, 0.0, 35.84]], "symbols": "B B Ti B B Ti B B Ti B B Ti B B Ti B B Ti B B Ti B B Ti B B Ti B B Ti B B Ti B B Ti B B Ti B B Ti B B Ti B B Ti Y Sb Y Sb Y Sb Y Sb Y Sb Y Sb Y Sb Y Sb", "substrate_atoms": 48, "positions_from_the_learned_potential_A": [[3.03, 4.3, 7.12], [1.51, 5.07, 7.41], [1.51, 2.87, 7.83], [1.51, 0.48, 8.24], [6.05, 1.22, 8.67], [6.05, 5.09, 9.22], [3.03, 2.71, 9.65], [1.51, 3.47, 10.11], [1.51, 1.14, 10.56], [1.51, 4.96, 11.03], [6.05, 5.71, 11.48], [-0.0, 3.37, 11.93], [3.03, 1.04, 12.39], [1.51, 1.78, 12.84], [1.51, 5.6, 13.3], [1.51, 3.27, 13.77], [0.01, 4.02, 14.2], [0.01, 1.69, 14.67], [3.02, 5.5, 15.12], [1.51, 0.1, 15.59], [1.51, 3.9, 16.11], [1.51, 1.61, 16.6], [6.04, 2.34, 16.93], [5.99, 0.05, 17.29], [0.0, 4.3, 7.12], [4.54, 5.07, 7.41], [4.54, 2.87, 7.83], [4.54, 0.48, 8.24], [3.03, 1.22, 8.67], [3.03, 5.09, 9.22], [6.05, 2.71, 9.65], [4.54, 3.47, 10.11], [4.54, 1.14, 10.56], [4.54, 4.96, 11.03], [3.03, 5.71, 11.48], [3.03, 3.37, 11.93], [0.0, 1.04, 12.39], [4.54, 1.78, 12.84], [4.54, 5.6, 13.29], [4.54, 3.27, 13.74], [3.02, 4.02, 14.2], [3.02, 1.69, 14.67], [0.01, 5.5, 15.12], [4.54, 0.1, 15.54], [4.54, 3.9, 15.95], [4.54, 1.65, 16.5], [3.04, 2.33, 16.93], [3.09, 0.05, 17.29], [4.53, 1.21, 28.44], [4.53, 4.29, 28.72], [4.53, 4.28, 25.53], [4.53, 1.21, 25.45], [4.53, 1.26, 22.48], [4.54, 4.29, 22.3], [4.54, 3.59, 18.98], [4.54, 0.62, 19.6], [1.5, 4.28, 28.44], [1.51, 1.21, 28.72], [1.51, 1.21, 25.53], [1.51, 4.29, 25.45], [1.51, 4.3, 22.39], [1.51, 1.25, 22.42], [1.51, 1.72, 19.33], [1.51, 4.7, 19.12]], "relaxed_positions_A": [[3.03, 4.3, 7.12], [1.51, 5.07, 7.41], [1.51, 2.87, 7.83], [1.51, 0.48, 8.24], [6.05, 1.22, 8.67], [6.05, 5.09, 9.22], [3.03, 2.71, 9.65], [1.51, 3.47, 10.11], [1.51, 1.14, 10.56], [1.51, 4.96, 11.03], [6.05, 5.71, 11.48], [0.0, 3.37, 11.93], [3.03, 1.04, 12.4], [1.51, 1.79, 12.84], [1.51, 5.61, 13.31], [1.51, 3.27, 13.77], [0.01, 4.03, 14.22], [0.01, 1.7, 14.68], [3.02, 5.51, 15.16], [1.51, 0.11, 15.62], [1.51, 3.91, 16.11], [1.51, 1.63, 16.61], [6.04, 2.35, 16.94], [5.99, 0.09, 17.34], [0.0, 4.3, 7.12], [4.54, 5.07, 7.41], [4.54, 2.87, 7.83], [4.54, 0.48, 8.24], [3.03, 1.22, 8.67], [3.03, 5.09, 9.22], [6.05, 2.71, 9.65], [4.54, 3.47, 10.11], [4.54, 1.14, 10.56], [4.54, 4.96, 11.03], [3.03, 5.71, 11.48], [3.03, 3.37, 11.93], [-0.0, 1.04, 12.4], [4.54, 1.79, 12.85], [4.54, 5.6, 13.31], [4.54, 3.28, 13.75], [3.02, 4.03, 14.22], [3.02, 1.7, 14.68], [0.01, 5.51, 15.16], [4.54, 0.11, 15.58], [4.54, 3.92, 15.95], [4.54, 1.66, 16.5], [3.04, 2.35, 16.94], [3.09, 0.1, 17.34], [4.53, 1.2, 28.54], [4.54, 4.28, 28.82], [4.54, 4.28, 25.63], [4.54, 1.2, 25.55], [4.54, 1.23, 22.55], [4.54, 4.26, 22.4], [4.54, 3.54, 18.95], [4.54, 0.56, 19.66], [1.51, 4.28, 28.54], [1.51, 1.2, 28.82], [1.51, 1.2, 25.63], [1.51, 4.28, 25.55], [1.51, 4.32, 22.46], [1.51, 1.25, 22.5], [1.51, 1.71, 19.44], [1.51, 4.7, 19.16]], "largest_force_eV_per_A": 0.023}, "notes_on_the_results": {"warnings": ["YSb has few states at its Fermi level, which its faces, strain or doping can therefore move, and it's calculated without spin–orbit coupling."]}, "run_times": ["structure search with the learned potential PET-MAD and D3 (64 atoms): 128 s on 16 vCPUs (AMD EPYC).", "r²SCAN+rVV10 relaxation of a slab in our DFT code, 5 runs (16 to 64 atoms): 26 to 104 s each on 16 vCPUs (AMD EPYC).", "r²SCAN+rVV10 single point of a slab in our DFT code, 5 runs (16 to 64 atoms): 28 to 336 s each on 16 vCPUs (AMD EPYC, Intel Xeon)."]}